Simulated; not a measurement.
{"material": "Sn(100) on SiO₂(0001) (quartz structure)", "family": "metal films on oxides and halides", "design": {"metal": "Sn(100)", "substrate": "SiO2(0001)"}, "interface": "Sn(100) on SiO₂(0001) (quartz structure)", "metal_structure": "β-tin", "model": "A clean film on a clean face, at 0 K. It is strained to a common cell with at least six of its atoms to a layer, and never to a smaller one or a multiple of that, even where the two lattices match, so it usually meets the face at many different sites. The work of adhesion is the work to part them, or twice the metal's surface energy if that is less. The contact angle follows from it by the Young–Dupré equation.", "method": "r²SCAN+rVV10 with PAW, in the DFT code. The learned potential PET-MAD searched for the face's reconstruction and the film's placing, and DFT relaxed the lowest that it found, with the ceramic's lower half held and the film's outer layers rigid. There is no dipole correction. Each material's crystal, the ceramic's surface energy and the metal's were calculated once beforehand, and aren't among this design's timed runs. The crystals are from the DFT code, and a surface energy whose method isn't given above is from the DFT code.", "check_against_measurements": {"summary": "The work of adhesion was compared with published wetting, mostly read at second hand (Harding 1970, Ogino 1973, Li 1992, Gladkikh 2015, and others). Nearly all is of liquid drops, whose works were divided by 0.78, the median ratio of the liquids' measured tensions to the calculated surface energies. On 46 pairs, changes were 0.73 J/m² off, against 0.84 for predicting none, but changes of substrate alone were no better than predicting none, and Fe, Co and Ni on silica came out about 1 J/m² too low. So the least change is supported only for a change of metal. A single contact angle, fitted to all pairs, does better, at 0.60. Pairs that reacted in the laboratory were left out, though some are allowed here, such as Ti on MgO. The angle was not scored, and the height and the barrier are unchecked. Three pairs that were found later, on Y₂O₃ and BaTiO₃, were missed by 0.4 to 0.6 J/m², and leave those figures nearly as they are. Only 16 of the listed crystals were compared, so the rest are unchecked, as are films of Sb, Bi and compounds.", "properties": {"work of adhesion": {"bar": "missed, with an error in a change of 0.73 J/m² where at most 0.45 was allowed, and 73% of signs right where 80% were needed", "least_change_taken_as_resolved": "0.8 J/m²"}}, "failed": {"a work of adhesion's change between two substrates": "an error in a change of 0.68 J/m², against a bar of 0.45 and 0.60 for predicting no change"}}, "work_of_adhesion_J_per_m2": 0.26, "work_to_part_J_per_m2": 0.26, "work_to_part_before_sides_relax_J_per_m2": 0.26, "work_to_part_by_PET_MAD_J_per_m2": 0.06, "given_back_as_sides_relax_J_per_m2": {"film": 0.0, "ceramic": 0.0}, "contact_angle_degrees": 124, "metal_surface_energy_J_per_m2": 0.59, "ceramic_surface_energy_mean_of_both_faces_J_per_m2": 0.79, "first_layer_above_highest_ceramic_atom_angstrom": 3.42, "first_layer_to_nearest_ceramic_atom": {"Sn–O": {"least_angstrom": 3.53, "mean_angstrom": 3.68, "film_atoms": 14, "film_atoms_near_the_least": 14, "near_means_within_angstrom": 0.35}, "Sn–Si": {"least_angstrom": 4.11, "mean_angstrom": 4.29, "film_atoms": 14, "film_atoms_near_the_least": 13, "near_means_within_angstrom": 0.35}}, "in_the_top_angstrom_of_a_cell_of_the_bare_face": "3 O and 2 Si", "area_angstrom2": 123.4, "film_principal_strains": [0.0111, -0.0583], "angle_as_laid_between_film_shortest_in_plane_bond_and_face_shortest_repeat_degrees": 3.0, "k_mesh": [3, 2, 1], "electron_barrier_with_HSE06_edges_eV": 2.05, "ceramic_HSE06_gap_on_its_mesh_eV": 7.91, "barrier_range_over_the_middle_atoms_eV": 0.1, "barrier_definition": "The bulk's HSE06 conduction edge, lined up on the electrostatic potential at the slab's middle atoms, less the slab's r²SCAN+rVV10 Fermi level. The range is the span of those atoms' line-ups. That span is between single sites of a thin, relaxed slab, and isn't the mean's error. In 173 test designs the innermost atoms alone moved the mean by at most about 0.25 eV.", "structure_relaxed_by_PET_MAD": {"cell_angstrom": [[-7.309, 4.22, 0.0], [-7.309, -12.66, 0.0], [0.0, 0.0, 37.208]], "elements": ["O", "O", "O", "O", "O", "O", "Si", "Si", "Si", "Si", "Si", "Si", "O", "O", "O", "O", "O", "O", "O", "O", "O", "O", "O", "O", "Si", "Si", "Si", "Si", "Si", "Si", "O", "O", "O", "O", "O", "O", "O", "O", "O", "O", "O", "O", "Si", "Si", "Si", "Si", "Si", "Si", "O", "O", "O", "O", "O", "O", "O", "O", "O", "O", "O", "O", "Si", "Si", "Si", "Si", "Si", "Si", "O", "O", "O", "O", "O", "O", "O", "O", "O", "O", "O", "O", "Si", "Si", "Si", "Si", "Si", "Si", "O", "O", "O", "O", "O", "O", "O", "O", "O", "O", "O", "O", "Si", "Si", "Si", "Si", "Si", "Si", "O", "O", "O", "O", "O", "O", "O", "O", "O", "O", "O", "O", "Si", "Si", "Si", "Si", "Si", "Si", "O", "O", "O", "O", "O", "O", "O", "O", "O", "O", "O", "O", "Si", "Si", "Si", "Si", "Si", "Si", "O", "O", "O", "O", "O", "O", "O", "O", "O", "O", "O", "O", "Si", "Si", "Si", "Si", "Si", "Si", "O", "O", "O", "O", "O", "O", "Sn", "Sn", "Sn", "Sn", "Sn", "Sn", "Sn", "Sn", "Sn", "Sn", "Sn", "Sn", "Sn", "Sn", "Sn", "Sn", "Sn", "Sn", "Sn", "Sn", "Sn", "Sn", "Sn", "Sn", "Sn", "Sn", "Sn", "Sn", "Sn", "Sn", "Sn", "Sn", "Sn", "Sn", "Sn", "Sn", "Sn", "Sn", "Sn", "Sn", "Sn", "Sn", "Sn", "Sn", "Sn", "Sn", "Sn", "Sn", "Sn", "Sn", "Sn", "Sn", "Sn", "Sn", "Sn", "Sn"], "positions_angstrom": [[-12.771, -6.153, 5.584], [-10.335, -10.373, 5.584], [-10.335, -1.933, 5.584], [-7.899, -6.153, 5.584], [-7.899, 2.287, 5.584], [-5.462, -1.933, 5.584], [-6.052, -8.987, 6.124], [-10.925, -8.987, 6.124], [-3.616, -4.767, 6.124], [-8.488, -4.767, 6.124], [-1.179, -0.547, 6.124], [-6.052, -0.547, 6.124], [-9.962, -7.763, 5.731], [-7.525, -11.983, 5.731], [-7.525, -3.543, 5.731], [-5.089, -7.763, 5.731], [-5.089, 0.677, 5.731], [-2.652, -3.543, 5.731], [-7.515, -8.72, 5.5], [-12.387, -8.72, 5.5], [-5.078, -4.5, 5.5], [-9.951, -4.5, 5.5], [-2.642, -0.28, 5.5], [-7.515, -0.28, 5.5], [-8.427, -7.563, 6.151], [-13.3, -7.563, 6.151], [-5.991, -3.343, 6.151], [-10.864, -3.343, 6.151], [-3.554, 0.877, 6.151], [-8.427, 0.877, 6.151], [-8.633, -4.883, 7.738], [-6.196, -9.103, 7.738], [-6.196, -0.663, 7.738], [-3.76, -4.883, 7.738], [-11.069, -9.103, 7.738], [-1.324, -0.663, 7.738], [-8.295, -7.615, 7.778], [-13.168, -7.615, 7.778], [-5.859, -3.395, 7.778], [-10.732, -3.395, 7.778], [-3.422, 0.825, 7.778], [-8.295, 0.825, 7.778], [-7.375, -8.571, 8.711], [-12.248, -8.571, 8.711], [-4.939, -4.351, 8.711], [-9.812, -4.351, 8.711], [-2.503, -0.132, 8.711], [-7.375, -0.132, 8.711], [-10.775, -5.514, 9.27], [-8.338, -9.734, 9.27], [-8.338, -1.294, 9.27], [-5.902, -5.514, 9.27], [-5.902, 2.926, 9.27], [-3.466, -1.294, 9.27], [-6.67, -7.883, 9.984], [-11.543, -7.883, 9.984], [-4.233, -3.663, 9.984], [-9.106, -3.663, 9.984], [-1.797, 0.557, 9.984], [-6.67, 0.557, 9.984], [-6.011, -6.518, 10.525], [-10.884, -6.518, 10.525], [-3.574, -2.298, 10.525], [-8.447, -2.298, 10.525], [-8.447, -10.738, 10.525], [-6.011, 1.922, 10.525], [-9.405, -6.737, 11.128], [-6.968, -10.957, 11.128], [-6.968, -2.517, 11.128], [-4.532, -6.737, 11.128], [-4.532, 1.703, 11.128], [-2.095, -2.517, 11.128], [-6.96, -5.953, 11.708], [-11.833, -5.953, 11.708], [-4.524, -1.733, 11.708], [-9.397, -1.733, 11.708], [-9.397, -10.173, 11.708], [-6.96, 2.487, 11.708], [-8.44, -6.179, 12.306], [-6.004, -10.399, 12.306], [-6.004, -1.959, 12.306], [-3.567, -6.179, 12.306], [-10.876, -10.398, 12.306], [-1.131, -1.959, 12.306], [-8.94, -4.78, 12.942], [-6.503, -9.0, 12.944], [-6.503, -0.56, 12.944], [-4.066, -4.78, 12.944], [-11.375, -9.0, 12.944], [-1.63, -0.559, 12.941], [-8.425, -7.294, 13.49], [-13.298, -7.294, 13.489], [-5.989, -3.074, 13.489], [-10.861, -3.073, 13.49], [-3.552, 1.147, 13.49], [-8.425, 1.146, 13.49], [-7.485, -8.448, 14.099], [-12.358, -8.449, 14.1], [-5.049, -4.229, 14.099], [-9.922, -4.229, 14.098], [-2.612, -0.009, 14.097], [-7.486, -0.008, 14.099], [-10.772, -5.474, 14.674], [-8.334, -9.694, 14.677], [-8.334, -1.254, 14.677], [-5.897, -5.474, 14.677], [-5.897, 2.965, 14.678], [-3.461, -1.255, 14.673], [-6.694, -7.84, 15.375], [-11.567, -7.84, 15.375], [-4.258, -3.62, 15.375], [-9.128, -3.623, 15.372], [-1.817, 0.597, 15.372], [-6.695, 0.6, 15.375], [-6.159, -6.434, 15.932], [-11.033, -6.432, 15.929], [-3.724, -2.212, 15.928], [-8.596, -2.216, 15.929], [-8.595, -10.656, 15.929], [-6.16, 2.006, 15.932], [-9.758, -6.764, 16.889], [-7.323, -10.988, 16.892], [-7.322, -2.549, 16.89], [-4.887, -6.768, 16.893], [-4.888, 1.67, 16.894], [-2.449, -2.546, 16.887], [-7.202, -5.68, 16.927], [-12.077, -5.679, 16.924], [-4.766, -1.458, 16.922], [-9.641, -1.466, 16.924], [-9.642, -9.907, 16.923], [-7.203, 2.76, 16.926], [-9.646, -6.848, 18.502], [-7.211, -11.068, 18.506], [-7.21, -2.629, 18.505], [-4.773, -6.848, 18.508], [-4.776, 1.592, 18.509], [-2.337, -2.629, 18.501], [-11.097, -6.621, 19.18], [-8.662, -10.84, 19.184], [-8.66, -2.401, 19.184], [-6.223, -6.62, 19.186], [-6.226, 1.82, 19.187], [-3.788, -2.402, 19.177], [-9.065, -8.276, 18.953], [-13.942, -8.275, 18.964], [-6.629, -4.055, 18.963], [-11.502, -4.056, 18.962], [-4.194, 0.165, 18.963], [-9.066, 0.164, 18.954], [-9.628, -9.722, 18.525], [-7.191, 2.94, 18.529], [-7.188, -5.5, 18.53], [-12.063, -5.499, 18.526], [-4.754, -1.278, 18.525], [-9.626, -1.283, 18.526], [-6.245, -9.915, 19.089], [-11.119, -9.913, 19.088], [-3.808, -5.694, 19.089], [-8.681, -5.696, 19.089], [-1.374, -1.476, 19.088], [-6.245, -1.474, 19.086], [-9.241, -0.186, 22.81], [-5.069, -5.011, 22.79], [-8.198, -5.615, 22.819], [-7.142, -11.044, 22.808], [-11.325, -6.227, 22.815], [-10.269, -11.646, 22.792], [-6.103, 0.404, 22.799], [-3.72, -1.942, 22.824], [-6.856, -2.545, 22.807], [-9.986, -3.15, 22.79], [-8.936, -8.574, 22.812], [-5.811, -7.976, 22.802], [-12.076, -9.182, 22.81], [-15.204, -9.784, 22.806], [-0.889, -1.393, 25.791], [-4.023, -1.996, 25.805], [-7.155, -2.598, 25.789], [-6.107, -8.024, 25.789], [-10.284, -3.2, 25.781], [-9.241, -8.627, 25.793], [-12.372, -9.232, 25.792], [-8.93, -0.125, 25.791], [-4.755, -4.952, 25.779], [-7.884, -5.555, 25.796], [-6.838, -10.979, 25.789], [-11.014, -6.156, 25.798], [-9.975, -11.583, 25.78], [-5.798, 0.475, 25.784], [-9.471, -0.234, 28.775], [-5.294, -5.057, 28.775], [-8.427, -5.66, 28.775], [-7.383, -11.085, 28.775], [-11.559, -6.262, 28.775], [-10.515, -11.688, 28.775], [-6.338, 0.369, 28.775], [-3.467, -1.892, 28.775], [-6.6, -2.494, 28.775], [-9.732, -3.097, 28.775], [-8.688, -8.523, 28.775], [-5.555, -7.92, 28.775], [-11.82, -9.126, 28.775], [-14.953, -9.729, 28.775], [-1.118, -1.44, 31.708], [-4.25, -2.042, 31.708], [-7.383, -2.645, 31.708], [-6.338, -8.071, 31.708], [-10.515, -3.248, 31.708], [-9.471, -8.674, 31.708], [-12.604, -9.276, 31.708], [-8.688, -0.083, 31.708], [-4.511, -4.906, 31.708], [-7.644, -5.509, 31.708], [-6.6, -10.934, 31.708], [-10.776, -6.112, 31.708], [-9.732, -11.537, 31.708], [-5.555, 0.52, 31.708]]}, "structure_relaxed_by_DFT": {"cell_angstrom": [[-7.309, 4.22, 0.0], [-7.309, -12.66, 0.0], [0.0, 0.0, 37.208]], "elements": ["O", "O", "O", "O", "O", "O", "Si", "Si", "Si", "Si", "Si", "Si", "O", "O", "O", "O", "O", "O", "O", "O", "O", "O", "O", "O", "Si", "Si", "Si", "Si", "Si", "Si", "O", "O", "O", "O", "O", "O", "O", "O", "O", "O", "O", "O", "Si", "Si", "Si", "Si", "Si", "Si", "O", "O", "O", "O", "O", "O", "O", "O", "O", "O", "O", "O", "Si", "Si", "Si", "Si", "Si", "Si", "O", "O", "O", "O", "O", "O", "O", "O", "O", "O", "O", "O", "Si", "Si", "Si", "Si", "Si", "Si", "O", "O", "O", "O", "O", "O", "O", "O", "O", "O", "O", "O", "Si", "Si", "Si", "Si", "Si", "Si", "O", "O", "O", "O", "O", "O", "O", "O", "O", "O", "O", "O", "Si", "Si", "Si", "Si", "Si", "Si", "O", "O", "O", "O", "O", "O", "O", "O", "O", "O", "O", "O", "Si", "Si", "Si", "Si", "Si", "Si", "O", "O", "O", "O", "O", "O", "O", "O", "O", "O", "O", "O", "Si", "Si", "Si", "Si", "Si", "Si", "O", "O", "O", "O", "O", "O", "Sn", "Sn", "Sn", "Sn", "Sn", "Sn", "Sn", "Sn", "Sn", "Sn", "Sn", "Sn", "Sn", "Sn", "Sn", "Sn", "Sn", "Sn", "Sn", "Sn", "Sn", "Sn", "Sn", "Sn", "Sn", "Sn", "Sn", "Sn", "Sn", "Sn", "Sn", "Sn", "Sn", "Sn", "Sn", "Sn", "Sn", "Sn", "Sn", "Sn", "Sn", "Sn", "Sn", "Sn", "Sn", "Sn", "Sn", "Sn", "Sn", "Sn", "Sn", "Sn", "Sn", "Sn", "Sn", "Sn"], "positions_angstrom": [[-12.771, -6.153, 5.584], [-10.335, -10.373, 5.584], [-10.335, -1.933, 5.584], [-7.899, -6.153, 5.584], [-7.899, 2.287, 5.584], [-5.462, -1.933, 5.584], [-6.052, -8.987, 6.124], [-10.925, -8.987, 6.124], [-3.616, -4.767, 6.124], [-8.488, -4.767, 6.124], [-1.179, -0.547, 6.124], [-6.052, -0.547, 6.124], [-9.962, -7.763, 5.731], [-7.525, -11.983, 5.731], [-7.525, -3.543, 5.731], [-5.089, -7.763, 5.731], [-5.089, 0.677, 5.731], [-2.652, -3.543, 5.731], [-7.515, -8.72, 5.5], [-12.387, -8.72, 5.5], [-5.078, -4.5, 5.5], [-9.951, -4.5, 5.5], [-2.642, -0.28, 5.5], [-7.515, -0.28, 5.5], [-8.427, -7.563, 6.151], [-13.3, -7.563, 6.151], [-5.991, -3.343, 6.151], [-10.864, -3.343, 6.151], [-3.554, 0.877, 6.151], [-8.427, 0.877, 6.151], [-8.633, -4.883, 7.738], [-6.196, -9.103, 7.738], [-6.196, -0.663, 7.738], [-3.76, -4.883, 7.738], [-11.069, -9.103, 7.738], [-1.324, -0.663, 7.738], [-8.295, -7.615, 7.778], [-13.168, -7.615, 7.778], [-5.859, -3.395, 7.778], [-10.732, -3.395, 7.778], [-3.422, 0.825, 7.778], [-8.295, 0.825, 7.778], [-7.375, -8.571, 8.711], [-12.248, -8.571, 8.711], [-4.939, -4.351, 8.711], [-9.812, -4.351, 8.711], [-2.503, -0.132, 8.711], [-7.375, -0.132, 8.711], [-10.775, -5.514, 9.27], [-8.338, -9.734, 9.27], [-8.338, -1.294, 9.27], [-5.902, -5.514, 9.27], [-5.902, 2.926, 9.27], [-3.466, -1.294, 9.27], [-6.67, -7.883, 9.984], [-11.543, -7.883, 9.984], [-4.233, -3.663, 9.984], [-9.106, -3.663, 9.984], [-1.797, 0.557, 9.984], [-6.67, 0.557, 9.984], [-6.011, -6.518, 10.525], [-10.884, -6.518, 10.525], [-3.574, -2.298, 10.525], [-8.447, -2.298, 10.525], [-8.447, -10.738, 10.525], [-6.011, 1.922, 10.525], [-9.405, -6.737, 11.128], [-6.968, -10.957, 11.128], [-6.968, -2.517, 11.128], [-4.532, -6.737, 11.128], [-4.532, 1.703, 11.128], [-2.095, -2.517, 11.128], [-6.96, -5.953, 11.708], [-11.833, -5.953, 11.708], [-4.524, -1.733, 11.708], [-9.397, -1.733, 11.708], [-9.397, -10.173, 11.708], [-6.96, 2.487, 11.708], [-8.44, -6.179, 12.306], [-6.004, -10.399, 12.306], [-6.004, -1.959, 12.306], [-3.567, -6.179, 12.306], [-10.876, -10.398, 12.306], [-1.131, -1.959, 12.306], [-8.935, -4.772, 12.926], [-6.497, -8.992, 12.927], [-6.498, -0.552, 12.927], [-4.062, -4.772, 12.926], [-11.371, -8.992, 12.927], [-1.626, -0.552, 12.925], [-8.434, -7.303, 13.474], [-13.307, -7.304, 13.473], [-5.998, -3.084, 13.473], [-10.869, -3.082, 13.475], [-3.56, 1.138, 13.475], [-8.434, 1.137, 13.474], [-7.494, -8.46, 14.088], [-12.368, -8.46, 14.088], [-5.058, -4.24, 14.088], [-9.931, -4.24, 14.087], [-2.621, -0.02, 14.087], [-7.494, -0.02, 14.089], [-10.782, -5.5, 14.616], [-8.339, -9.724, 14.62], [-8.34, -1.284, 14.62], [-5.904, -5.503, 14.621], [-5.905, 2.937, 14.621], [-3.472, -1.28, 14.616], [-6.707, -7.853, 15.358], [-11.58, -7.852, 15.357], [-4.27, -3.632, 15.357], [-9.139, -3.637, 15.356], [-1.829, 0.583, 15.356], [-6.708, 0.587, 15.358], [-6.162, -6.439, 15.904], [-11.038, -6.436, 15.9], [-3.729, -2.217, 15.9], [-8.598, -2.222, 15.903], [-8.597, -10.662, 15.902], [-6.163, 2.001, 15.904], [-9.748, -6.755, 16.828], [-7.311, -10.983, 16.837], [-7.312, -2.543, 16.838], [-4.876, -6.764, 16.837], [-4.876, 1.676, 16.836], [-2.439, -2.536, 16.829], [-7.202, -5.665, 16.874], [-12.078, -5.664, 16.87], [-4.769, -1.445, 16.87], [-9.642, -1.452, 16.869], [-9.642, -9.893, 16.868], [-7.202, 2.774, 16.873], [-9.636, -6.838, 18.452], [-7.2, -11.059, 18.462], [-7.201, -2.619, 18.463], [-4.764, -6.84, 18.462], [-4.764, 1.6, 18.461], [-2.327, -2.618, 18.454], [-11.098, -6.632, 19.101], [-8.663, -10.847, 19.106], [-8.663, -2.407, 19.108], [-6.226, -6.628, 19.109], [-6.225, 1.812, 19.109], [-3.789, -2.412, 19.102], [-9.036, -8.265, 18.871], [-13.914, -8.265, 18.891], [-6.604, -4.045, 18.892], [-11.476, -4.046, 18.888], [-4.166, 0.174, 18.887], [-9.036, 0.175, 18.874], [-9.62, -9.71, 18.48], [-7.183, 2.951, 18.487], [-7.183, -5.489, 18.487], [-12.056, -5.489, 18.484], [-4.747, -1.269, 18.484], [-9.62, -1.27, 18.482], [-6.246, -9.888, 19.018], [-11.119, -9.887, 19.015], [-3.81, -5.668, 19.016], [-8.685, -5.668, 19.015], [-1.375, -1.449, 19.016], [-6.246, -1.448, 19.018], [-9.102, -0.154, 22.506], [-4.936, -4.974, 22.503], [-8.065, -5.592, 22.574], [-6.999, -11.014, 22.567], [-11.185, -6.193, 22.607], [-10.126, -11.633, 22.469], [-5.969, 0.435, 22.491], [-3.84, -1.972, 22.604], [-6.965, -2.572, 22.564], [-10.094, -3.189, 22.481], [-9.075, -8.594, 22.491], [-5.936, -8.008, 22.5], [-12.217, -9.186, 22.5], [-15.34, -9.806, 22.582], [-0.853, -1.39, 25.502], [-3.992, -1.998, 25.518], [-7.116, -2.596, 25.489], [-6.05, -8.029, 25.45], [-10.234, -3.199, 25.438], [-9.186, -8.634, 25.44], [-12.324, -9.23, 25.451], [-8.98, -0.13, 25.45], [-4.798, -4.963, 25.452], [-7.916, -5.564, 25.496], [-6.877, -10.987, 25.49], [-11.045, -6.162, 25.52], [-10.028, -11.589, 25.429], [-5.85, 0.474, 25.443], [-9.474, -0.237, 28.438], [-5.298, -5.06, 28.438], [-8.43, -5.662, 28.438], [-7.386, -11.088, 28.438], [-11.563, -6.265, 28.438], [-10.519, -11.691, 28.438], [-6.342, 0.366, 28.438], [-3.471, -1.894, 28.438], [-6.603, -2.497, 28.438], [-9.736, -3.1, 28.438], [-8.692, -8.526, 28.438], [-5.559, -7.923, 28.438], [-11.824, -9.129, 28.438], [-14.956, -9.732, 28.438], [-1.121, -1.442, 31.371], [-4.254, -2.045, 31.371], [-7.386, -2.648, 31.371], [-6.342, -8.074, 31.371], [-10.519, -3.251, 31.371], [-9.475, -8.677, 31.371], [-12.607, -9.279, 31.371], [-8.692, -0.086, 31.371], [-4.515, -4.909, 31.371], [-7.647, -5.512, 31.371], [-6.603, -10.937, 31.371], [-10.78, -6.114, 31.371], [-9.736, -11.54, 31.371], [-5.559, 0.517, 31.371]]}, "run_times": ["search of a film's placings with PET-MAD (218 atoms): 107 s on 16 vCPUs (AMD EPYC).", "r²SCAN+rVV10 relaxation of a slab, 5 runs (56 to 218 atoms): 52 to 1,348 s each on 16 vCPUs (AMD EPYC, Intel Xeon).", "r²SCAN+rVV10 relaxation of a joined cell (218 atoms): 375 s on 32 vCPUs (Intel Xeon).", "r²SCAN+rVV10 relaxation of a bare slab, 2 runs (162 atoms): 141 to 257 s each on 16 vCPUs (AMD EPYC, Intel Xeon).", "r²SCAN+rVV10 relaxation of a bare film in the DFT code, 2 runs (56 atoms): 95 to 165 s each on 16 vCPUs (AMD EPYC, Intel Xeon).", "r²SCAN+rVV10 single point of a crystal (9 atoms): 11 s on 16 vCPUs (Intel Xeon).", "HSE06 single point of a crystal (9 atoms): 10 s on 16 vCPUs (AMD EPYC).", "r²SCAN+rVV10 single point of a joined cell (218 atoms): 139 s on 32 vCPUs (Intel Xeon)."]}